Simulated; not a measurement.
{"formula": "Tl2MnCl4", "space_group": "P2_1/m", "property": "magnetic ordering temperature, exchange couplings and magnons", "method": {"name": "r²SCAN+U+rVV10 (U = 1.7 eV on Mn) fit to collinear orders' energies, with a classical Monte Carlo", "program": "The DFT code and UppASD 6.0.2", "known_error": "On oxides and fluorides with a U it was mostly too low, and came within a quarter of the measured ordering temperature for 7 of 9 in our first test but only 1 of 11 in a second, where it gave 0.1 to 2 times the measured one, and it was far too high for a ferromagnetic iodide."}, "notes": ["These values belong to the calculated collinear order, which may well not be the real one, and another order would have others.", "The couplings are from the energies of collinear orders, with the relaxed crystal held. 21 runs were made, in cells of up to 28 atoms. The k-meshes have 12 to 24 points.", "The model leaves out anisotropy, which can hold a collinear order against a small gain.", "The Curie–Weiss temperature is much rougher than an ordering temperature, and can have the wrong sign where couplings compete.", "A coupling's neighbours are the number of such pairs that an atom of its first site has, on average.", "With the same couplings, quantum spins S would have mean-field and Curie–Weiss temperatures (S + 1)/S times as large as these classical ones.", "With a U the couplings and magnons may still be too strong. Classical spins order too low, which can hide that in the temperature.", "The values leave out spin–orbit coupling.", "The remaining notes are on the crystal's structure and ground state.", "In our tests on five chlorides and bromides, the gap in r²SCAN with a U was up to 1.5 eV too narrow.", "With spin–orbit coupling a gap in r²SCAN+U+rVV10 is usually too narrow, so it needn't be nearer the real one than the gap without.", "r²SCAN+U+rVV10 can choose the wrong magnetic order, or give one to a crystal that really has none."], "caution": "Some of these results are doubtful; see the notes after them.", "structure": {"cell": {"a": 6.719, "b": 6.985, "c": 9.163, "beta": 110.58}, "sites": [["Tl", "2e", 0.1851, 0.25, 0.0301], ["Tl", "2e", 0.3015, 0.25, 0.5826], ["Mn", "2e", 0.7915, 0.25, 0.2181], ["Cl", "2e", 0.5578, 0.25, 0.3554], ["Cl", "2e", 0.6163, 0.25, 0.9444], ["Cl", "4f", -0.0292, 0.4904, 0.7132]], "relaxed_in": "r²SCAN+U+rVV10 (U = 1.7 eV on Mn)", "starting_structure": "a calculated one from the Alexandria database"}, "values": {"neel_temperature_K": null, "mean_field_temperature_K": null, "curie_weiss_temperature_K": -4.8, "model_keeps_the_order": false, "magnon_bandwidth_meV": null, "mean_spins_with_what_they_induce_μB": {"Mn": 5.0}, "chief_couplings": [{"pair": "Mn–Mn", "distance_Å": 5.7, "neighbours": 2, "spins": "opposed", "J_meV": -0.22}, {"pair": "Mn–Mn", "distance_Å": 6.05, "neighbours": 2, "spins": "opposed", "J_meV": 0.02}, {"pair": "Mn–Mn", "distance_Å": 6.62, "neighbours": 2, "spins": "opposed", "J_meV": -0.13}, {"pair": "Mn–Mn", "distance_Å": 6.72, "neighbours": 2, "spins": "parallel", "J_meV": -0.06}, {"pair": "Mn–Mn", "distance_Å": 6.98, "neighbours": 2, "spins": "parallel", "J_meV": -0.22}, {"pair": "Mn–Mn", "distance_Å": 8.27, "neighbours": 2, "spins": "opposed", "J_meV": -0.02}, {"pair": "Mn–Mn", "distance_Å": 9.16, "neighbours": 2, "spins": "parallel", "J_meV": -0.02}, {"pair": "Mn–Mn", "distance_Å": 9.26, "neighbours": 2, "spins": "parallel", "J_meV": 0.02}]}, "ground_state": {"method": "r²SCAN+U+rVV10", "program": "dft", "energy_above_hull_meV_per_atom": 57, "magnetic_order": "antiferromagnetic"}, "notes_on_the_results": {"notes": ["They are fitted to E = −Σ J e·e over pairs of unit vectors, so a positive J favours parallel spins. There are 8 couplings, out to 9.3 Å, which take in those of longer bonds. The fit misses the energies by 0.00 meV per spin, where those energies span 0.94 meV per spin. One of the orders lies 0.24 meV per spin below the calculated order.", "All of one atom's couplings add up to: Mn +0.14 meV. In such a sum each counts as positive where it favours this order. In the model, parallel spins lie 0.70 meV per spin above this order, with the structure held.", "Cooled in UppASD, the model ends in a spiral or canted state, 0.24 meV per spin below this order. That gain is 77.0% of the cooled state's energy. In that state the Mn–Mn pairs at 5.70 Å that are opposed in this order have a mean cosine of −0.06, and the Mn–Mn pairs at 6.98 Å that are parallel in this order have a mean cosine of −0.99.", "In a classical Monte Carlo (UppASD) the cooled state orders at 1.1 K, against 2.4 K in mean field. Since that state isn't the collinear order that was calculated, neither of its temperatures is given as a value."]}, "run_times": {"this_property": ["r²SCAN+U+rVV10 single point, 2 runs (14 atoms, 24 k-points, spin-polarised): 25 to 33 s each on 4 vCPUs (Intel Xeon).", "r²SCAN+U+rVV10 single point, 19 runs (28 atoms, 12 k-points, spin-polarised): 8 to 20 s each on 16 vCPUs, summing to 3.9 min.", "UppASD, classical Heisenberg Monte Carlo temperature scan with the model's ground state (2 spins and 16 couplings per cell, supercells of some thousands of spins): 28 s on 16 vCPUs (AMD EPYC).", "Together these used 73 vCPU-minutes."]}}